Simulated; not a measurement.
{"formula": "BiCuPtS3", "space_group": "P2_12_12_1", "property": "quasiparticle band gap", "method": {"name": "G₀W₀ from r²SCAN with the DFT code's correction for the incomplete basis, without phonons or spin–orbit coupling, but for the values that name the coupling", "program": "The DFT code, with the basis correction from", "known_error": "In our tests on 40 compounds of Cu, G₀W₀ from r²SCAN with the basis correction and the self-energy's diagonal alone missed 26 measured band gaps by 0.3 eV on average (by 14% in the median) and by 0.8 at worst, and was too wide in 6 and too narrow in 20. It lay from 0.19 eV below to 0.78 eV above the 14 measured optical gaps, which excitons can lower, and differed from them by 7% in the median. Spin–orbit coupling was included in those tests."}, "notes": ["For the gap with spin–orbit coupling, each band edge is moved as the coupling moves it in r²SCAN.", "Coordinates of k are in the reciprocal axes of the conventional cell.", "The remaining notes are on the crystal's structure and ground state.", "The ground state's band edges weren't searched for again with spin–orbit coupling, so its gap with that may be too wide. The ground state's two gaps alone don't show whether spin–orbit coupling has inverted the bands."], "caution": "Some of these results are doubtful; see the notes after them.", "values": {"band_gap_eV": 1.05, "gap_type": "indirect, but nearly direct", "valence_top_at": "Γ", "conduction_bottom_at": "near k = (0.29, 0, 0)", "least_direct_gap_eV": 1.08, "least_direct_gap_at": "near k = (0.26, 0, 0)", "numerical_error_eV": 0.26, "quasiparticle_weight_at_valence_top": 0.7, "quasiparticle_weight_at_conduction_bottom": 0.76, "gap_between_the_same_states_in_r²SCAN_eV": 0.68, "gap_between_the_same_states_with_bare_exchange_eV": 7.6, "band_gap_with_spin_orbit_eV": 0.83, "conduction_bottom_with_spin_orbit_at": "near k = (0.15, 0, 0)", "least_direct_gap_with_spin_orbit_eV": 0.85}, "structure": {"cell": {"a": 4.951, "b": 7.755, "c": 12.642}, "sites": [["Bi", "4a", 0.0901, 0.1191, 0.1307], ["Cu", "4a", 0.0226, 0.119, 0.4389], ["Pt", "4a", 0.0049, 0.6324, 0.7496], ["S", "4a", 0.2342, 0.6357, 0.9127], ["S", "4a", 0.2392, 0.1266, 0.9109], ["S", "4a", 0.2379, 0.3809, 0.704]], "relaxed_in": "r²SCAN", "starting_structure": "a calculated one from the Materials Project"}, "ground_state": {"method": "r²SCAN", "program": "dft", "energy_above_hull_meV_per_atom": 0, "band_gap_eV": 0.68, "band_gap_with_spin_orbit_eV": 0.47, "magnetic_order": "none"}, "notes_on_the_results": {"notes": ["Other k-points, in another valley or along a flat band, lie so near an edge in energy that whether the gap is direct is too close to tell. Taken at face value, the valence band is 0.02 eV lower at a point near k = (0.21, 0, 0) than at Γ.", "On 16 k-points, with the screening and the empty bands cut off at 100 eV, G₀W₀'s gap is an unconverged 0.79 eV between the final edge states. Extrapolating the mesh, from 8 and 16 points, changes that by +0.01 eV. The DFT code's own correction for the incomplete basis, taken from two further runs on that finer mesh, one without it and one with it and with the program's own choice of bands and screening cutoff, changes it by +0.24 eV. An edge lies between the mesh's points, where the correction is interpolated. The numerical error is about ±0.26 eV, mostly from the basis. The basis's share of that error isn't measured for this crystal, but is taken as 40% of the correction, and at least 0.25 eV.", "The compact d levels of Cu and Pt converge very slowly with the basis in GW, so where they form a band edge, the gap rests on the DFT code's correction for that basis, and may be off by a few tenths of an eV. Its accuracy isn't established for Pt, where the error may be larger.", "With the coupling, r²SCAN's least direct gap is 0.50 eV. Its bands are taken not to be inverted, since the states on the gap's two sides don't exchange their weights on the elements.", "As is usual, this G₀W₀ takes only the self-energy's diagonal, and linearises the quasiparticle equation. The weights Z are from the runs without the basis correction.", "The DFT code gives the quasiparticle levels and their correction for the basis, and our own scripts extrapolate them in k-points and interpolate them onto a denser mesh of k-points."]}, "run_times": {"this_property": ["G₀W₀@r²SCAN quasiparticle energies with their ground state, 2 runs (24 atoms, 1,242 bands, 100 eV screening cutoff): 2.5 min (8 k-points) and 4.8 min (16 k-points) on 16 vCPUs (Intel Xeon).", "r²SCAN single point with band energies, 3 runs (24 atoms): from 60 s to 81 s (both of those: 48 k-points, bands at 2 k-points) on 4 vCPUs (Intel Xeon), summing to 3.4 min.", "G₀W₀@r²SCAN quasiparticle energies without the basis correction, with their ground state (24 atoms, 16 k-points, 1,242 bands, 100 eV screening cutoff): 21 min on 4 vCPUs (Intel Xeon).", "G₀W₀@r²SCAN quasiparticle energies with the basis correction, with their ground state (24 atoms, 16 k-points, 770 bands, 101 eV screening cutoff): 17 min on 4 vCPUs (Intel Xeon).", "r²SCAN+SOC single point with band energies, 2 runs (24 atoms, 36 k-points): 29 s (bands at 9 k-points) and 30 s (with a search for the band edges over many further k-points) on 16 vCPUs (AMD EPYC).", "Together these used 4.9 vCPU-hours."]}}